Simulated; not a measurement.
{"formula": "PbGa2S4", "space_group": "Fddd", "property": "orbital make-up of the electronic states", "method": {"name": "r²SCAN, with Löwdin's projections of the states", "program": "our DFT code", "known_error": "In our tests on 61 crystals, our DFT code and VASP agreed within 0.05 eV on a centre and 1 point on a share nine times in ten, but another choice of orbitals often changes a share by 10 to 60% of itself, and typically moves a centre by 0.1 eV, or by 0.3 for an early metal's d and 0.7 for a metal's p."}, "notes": ["Our DFT code projects the states on free atoms' orbitals, made orthogonal by Löwdin's method, and our own script averages over energy, so counts and shares are approximate.", "A shell's centre is the mean energy of the middle 80% of its filled states, over all its element's atoms, and its marks are the means around their 10% and 90% points. Its count includes its share of the bonds, so a formally empty shell has one too.", "Energies are from the valence-band top, and states are counted down to −17 eV. A shell may have gaps between its marks, so its centre is a mean and needn't be a level. Weight in a distant band can pull a mark far out, and the centre too.", "The shares of the highest filled and the lowest empty state are means over any states that are degenerate with them. Those within 0.3 eV can differ, since a flatter band nearby can outweigh that state.", "The rest of the states lies in shells that aren't named, such as most elements' outer s, or in no orbital, as between the atoms.", "These states are calculated without spin–orbit coupling, which would split Pb 6p.", "The remaining notes are on the crystal's structure and ground state.", "The gap in r²SCAN is typically 20 to 30% too narrow, by our tests.", "With spin–orbit coupling a gap in r²SCAN is usually too narrow, so it needn't be nearer the real one than the gap without."], "caution": "The crystal's structure or ground state is in some doubt; see the notes after the results.", "values": {"filled_shells": {"Pb 6s": {"electrons_per_atom": 2.0, "centre_eV": -6.51, "lower_mark_eV": -7.7, "upper_mark_eV": -1.2}, "Pb 6p": {"electrons_per_atom": 1.3, "centre_eV": null, "lower_mark_eV": null, "upper_mark_eV": -1.0}, "Ga 4s": {"electrons_per_atom": 0.9, "centre_eV": -7.11, "lower_mark_eV": -13.1, "upper_mark_eV": -3.7}, "Ga 4p": {"electrons_per_atom": 1.7, "centre_eV": null, "lower_mark_eV": null, "upper_mark_eV": -1.4}, "S 3p": {"electrons_per_atom": 4.6, "centre_eV": -2.0, "lower_mark_eV": -5.1, "upper_mark_eV": -0.4}}, "shares_within_0.3_eV_of_the_valence_band_top_percent": {"S 3p": 87, "Pb 6s": 10, "Pb 6p": 1, "Ga 4p": 1, "the rest": 2}, "shares_within_0.3_eV_of_the_conduction_band_bottom_percent": {"Pb 6p": 58, "Ga 4s": 12, "S 3p": 11, "Ga 4p": 6, "the rest": 13}, "shares_of_the_highest_filled_state_percent": {"S 3p": 82, "Pb 6s": 16, "the rest": 1}, "shares_of_the_lowest_empty_state_percent": {"Pb 6p": 54, "Ga 4s": 15, "S 3p": 10, "Ga 4p": 7, "the rest": 14}}, "structure": {"origin_choice": 2, "cell": {"a": 12.223, "b": 20.526, "c": 20.923}, "sites": [["Pb", "8a", 0.125, 0.125, 0.125], ["Pb", "8b", 0.125, 0.125, 0.625], ["Pb", "16g", 0.125, 0.125, 0.3728], ["Ga", "32h", 0.0858, 0.3039, 0.2499], ["Ga", "32h", 0.1236, 0.2626, 0.7504], ["S", "32h", 0.0008, -0.0001, 0.9176], ["S", "32h", 0.001, 0.2503, 0.6679], ["S", "32h", 0.005, 0.3449, 0.4992], ["S", "32h", 0.0152, 0.0778, 0.7509]], "relaxed_in": "r²SCAN", "starting_structure": "a calculated one from the Materials Project"}, "ground_state": {"method": "r²SCAN", "program": "our DFT code", "energy_above_hull_meV_per_atom": 0, "magnetic_order": "none"}, "notes_on_the_results": {"notes": ["Part of Pb 6p lies far down, among the s bands, which pull its lower mark down to −11.1 eV, and can pull its centre too, which comes out at −3.14 eV, so neither is given as a value.", "Part of Ga 4p lies far down, among the s bands, which pull its lower mark down to −12.5 eV, and can pull its centre too, which comes out at −5.90 eV, so neither is given as a value.", "The remaining notes are on the crystal's structure and ground state.", "Learned potentials relaxed some other structures of this formula and put them higher, and DFT didn't calculate them, so one may still be lower.", "The ground state's band edges weren't searched for again with spin–orbit coupling, so its gap with that may be too wide."]}, "run_times": {"this_property": ["Our DFT code, r²SCAN single point with density of states (56 atoms, 3×3×3 k-mesh, 6×6×6 k-mesh for the density of states): 5.2 min on 16 vCPUs (AMD EPYC)."]}}